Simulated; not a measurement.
{"title": "F• breaking the Si–O back bond of (*O)₃SiF, from the Si side, on α-cristobalite SiO₂(101) with 4.9 F per nm²", "sort": "a radical's attack on a back bond", "process": "chemical etching, by neutral molecules or atoms in a vacuum, with no ions, light or solvent", "equation": "(*O)₃SiF + F(g) → (*O)₂SiF₂ + *O•", "notation": "A star marks an atom that is bound to the rest of the solid, a dot a dangling bond, and (g) one molecule or atom in the gas.", "surface": "α-cristobalite SiO₂(101) with 4.9 F per nm².", "molecules": ["F, fluorine atom"], "series": [{"series": "A radical breaks one of a surface atom's bonds (the surface: α-cristobalite SiO₂(101) with 4.9 F per nm²; the site: 1; the bond: to *O (a back bond); the atom's end groups: F; the atom's bonds to the solid: 3; the atom that the radical attacks: the reacting one)", "what_changes": "the etchant", "here": "F"}, {"series": "A radical breaks one of a surface atom's bonds (the etchant: F; the atom's end groups: F; the atom's bonds to the solid: 3; the atom that the radical attacks: the reacting one; the kind of bond: one to the solid)", "what_changes": "the surface and its site, and where an atom has unlike bonds the one that breaks", "here": "α-cristobalite SiO₂(101) with 4.9 F per nm²; site 1; (*O)₃SiF; bond to *O (a back bond)"}, {"series": "A radical breaks one of a surface atom's bonds (the etchant: F; the surface: α-cristobalite SiO₂(101) with 4.9 F per nm²; the site: 1; the atom's end groups at first: F; the atom that the radical attacks: the reacting one; the kind of bond: one to the solid; the earlier steps' gas: HF)", "what_changes": "the number of earlier steps on that atom", "here": "0, (*O)₃SiF, bond to *O (a back bond)"}], "method": {"slab": "The slab was cut from the bulk crystal, with two sheets of tetrahedra. Its lowest layers are held at the bulk's places, and their cut bonds are capped with H. Its top was annealed with the learned potential PET-MAD-S 1.6, and r²SCAN+rVV10 then chose among several forms. For this record DFT relaxed all but the 40 held atoms of the slab's 104 (Si₃₂H₈O₅₆F₈), in a periodic cell of 12.86 by 12.86 Å at 99° (1.63 nm²) that is 22.5 Å high.", "dft": "Plane-wave PAW DFT, with a cutoff of 570 eV (around which the plane waves fade out), the Γ point alone, Gaussian smearing of 0.01 eV and a dipole correction. Each gas is one molecule in a box, at the same cutoff. Structures were converged on r²SCAN+rVV10's own forces, to 0.03 eV/Å unless a doubt says otherwise, by our optimiser, in which a learned potential only chooses the next point. Each energy is then a single point with a search for lower electronic states, magnetic ones included. The values in HSE06-D3(BJ), rev-vdW-DF2, RPBE and ωB97M-V are such single points on r²SCAN+rVV10's structures, and not those methods' own minima or saddles. RPBE has no dispersion term, so can put a state that dispersion binds, as it does a large adsorbed molecule, far too high.", "search": "Paths were searched with the potential PET-MAD (PET-MAD-S 1.6, learned from r²SCAN without spin), with D3(BJ) added. From 3 choices of reacting atoms it relaxed 102 poses with the bonds half made, tried to climb from 11 of them to saddles, and drove the bonds from 10 other starts, and found 11 paths, repeats included. The lowest paths, if any, were then tried in DFT. Each saddle has a negative curvature in DFT, and was followed down on both sides. A lower path, or another reaction altogether, may exist. Any barrier between the gas and the path's start wasn't searched for in DFT. Beside those counts, a second search from 27 new starts, with another learned potential, offered DFT one further path. Paths that begin after some other reaction were refused. The lowest product was also sought by a second search, from new starts. Products with no other broken bond were also sought from every side of the bond. DFT's best path from those searches gave no barrier's value. In a further try DFT led the etchant to the bond along 5 open lines, which PET-MAD had helped to choose. On a line, one of the etchant's atoms was held near points 0.2 Å apart while the rest relaxed roughly, and was then let go. Saddles were sought freely from the humps of any line that ended as asked. Of 5 starts, 5 gave the step's new bonds with no other change, and none took the etchant to another atom or bond. The path that is given came from that try.", "clusters": "A value “on a cluster” is the slab's in ωB97M-V, plus the named method's less ωB97M-V's on H5F2O3Si2, which is cut from each structure around the reacting atoms, with H on its 5 cut bonds. A gas is its own cluster. Those runs are the DFT code's, all-electron and scalar-relativistic, with the functionals in x2c-TZVPPall with added diffuse functions, and with no counterpoise correction. CCSD(T) is on restricted Hartree–Fock orbitals, with a frozen core and frozen natural orbitals, in x2c-TZVPPall, and MP2 adds the step to x2c-QZVPPall with diffuse functions, without extrapolating. Whatever the cluster leaves out, such as most of a molecule's binding by dispersion, stays the hybrid's. As a test of the cut, the change from r²SCAN+rVV10 to ωB97M-V in the reaction energy differs by 0.00 eV between cluster and slab, or 0% of that value.", "zero_point_terms": "They are harmonic, from the vibrations of 7 atoms at and around the reacting bonds, with all the others held.", "warnings": "The optimiser's points go through the program's interface for dynamics, which can warn of a trajectory's energy whenever the search jumps to an unrelated structure. A real change of electronic state at a given structure shows against its single point, and is then listed as a doubt."}, "known_errors": ["For five abstractions of H from silanes and germane by H or Br atoms in the gas, whose measured activation energies are 0.03 to 0.22 eV, r²SCAN+rVV10 and HSE06-D3(BJ) gave no barrier, and CCSD(T) on r²SCAN+rVV10's paths was 67% too low, so all missed our mark. The highest step of one atom's removal didn't predict the measured activation energies of eight whole etches of Si and SiO₂, and missed our mark. Three of those, all by halogens or their atoms, had a stage for which no path to a stable product was found, and the other five were off by 0.8 eV on average (about 80%).", "In a random 44 steps with a whole barrier, a harder search from another seed moved that by a mean 0.04 eV (3%), and lowered no highest saddle by over 0.05 eV, but in two it found only a barrier 0.3 or 0.5 eV (5 or 48%) higher. Of eight with a partial or stray path, it lowered one by 1.05 eV (75% of those barriers' mean). Of 11 with no barrier, it gave a saddle in one. ", "Energies are electronic ones, extrapolated to no smearing, with no zero-point, thermal or entropy terms and no spin–orbit coupling. They hold for this slab and coverage, and the slab's size wasn't varied for this case.", "A radical's barrier depends on the side from which it comes, and even a harder search can miss the best side. "], "reacting_bonds": {"mechanism_searched": "The radical binds to the reacting Si atom, and the bond parts. An attack on the bond's other atom is another step.", "site_and_mechanism": "directly", "bonds_to_form": ["Si81–F105"], "bonds_to_break": ["Si81–O57"]}, "outcome": "One saddle was found on the path. A free etchant may well be drawn to another atom first.", "values": [{"quantity": "barrier", "definition": "The energy of the saddle less that of the path's start. That minimum lies above the reactants apart in CCSD(T) on a cluster, so there the rise from the gas is larger.", "eV": {"r²SCAN+rVV10": 0.06, "CCSD(T) on a cluster": 0.29, "HSE06-D3(BJ)": 0.14, "rev-vdW-DF2": -0.02, "RPBE": 0.02, "ωB97M-V": 0.17}, "agreement": "The slab's 4 methods with dispersion lie on both sides of zero, and span 0.19 eV.", "zero_point_term_to_add_eV": {"r²SCAN+rVV10": -0.01}}, {"quantity": "saddle's energy from the gas", "definition": "The energy of the saddle less that of the reactants apart. It's negative where the saddle lies below the gas's level.", "eV": {"r²SCAN+rVV10": -0.33, "CCSD(T) on a cluster": 0.34, "HSE06-D3(BJ)": 0.01, "rev-vdW-DF2": -0.56, "RPBE": -0.17, "ωB97M-V": 0.04}, "agreement": "The slab's 4 methods with dispersion disagree on the sign, and span 0.60 eV, or 182% of r²SCAN+rVV10's value. RPBE, without dispersion, has the same sign as r²SCAN+rVV10. CCSD(T) on a cluster has the opposite sign to r²SCAN+rVV10.", "zero_point_term_to_add_eV": {"r²SCAN+rVV10": 0.01}}, {"quantity": "reverse barrier", "definition": "The energy of the saddle less that of the path's end.", "eV": {"r²SCAN+rVV10": 0.69, "CCSD(T) on a cluster": 1.07, "HSE06-D3(BJ)": 0.78, "rev-vdW-DF2": 0.56, "RPBE": 0.73, "ωB97M-V": 0.86}, "agreement": "The slab's 4 methods with dispersion span 0.30 eV, or 43% of r²SCAN+rVV10's value.", "zero_point_term_to_add_eV": {"r²SCAN+rVV10": 0.0}}, {"quantity": "largest rise", "definition": "Each method's own largest rise from one state to a later one, between the reactants and the products, among the states that it calculated. In r²SCAN+rVV10 it's from the path's start to the saddle.", "eV": {"r²SCAN+rVV10": 0.06, "CCSD(T) on a cluster": 0.34, "HSE06-D3(BJ)": 0.14, "rev-vdW-DF2": 0.0, "RPBE": 0.02, "ωB97M-V": 0.17}, "agreement": "The slab's 4 methods with dispersion span 0.17 eV.", "zero_point_term_to_add_eV": {"r²SCAN+rVV10": -0.01}}, {"quantity": "adsorption energy", "definition": "The energy of the path's start less that of the reactants apart. It's negative where the gas binds, before it reacts. Only places near the reacting sites were searched.", "eV": {"r²SCAN+rVV10": -0.39, "CCSD(T) on a cluster": 0.05, "HSE06-D3(BJ)": -0.13, "rev-vdW-DF2": -0.54, "RPBE": -0.2, "ωB97M-V": -0.13}, "agreement": "The slab's 4 methods with dispersion agree on the sign, and span 0.41 eV, or 105% of r²SCAN+rVV10's value. RPBE, without dispersion, has the same sign as r²SCAN+rVV10. CCSD(T) on a cluster has the opposite sign to r²SCAN+rVV10.", "zero_point_term_to_add_eV": {"r²SCAN+rVV10": 0.02}}, {"quantity": "reaction energy", "definition": "The energy of the path's end less that of the reactants apart. It's negative where the step releases energy. The product is the minimum in which this path ends, and may not be the lowest.", "eV": {"r²SCAN+rVV10": -1.02, "CCSD(T) on a cluster": -0.74, "HSE06-D3(BJ)": -0.77, "rev-vdW-DF2": -1.13, "RPBE": -0.9, "ωB97M-V": -0.82}, "agreement": "The slab's 4 methods with dispersion agree on the sign, and span 0.36 eV, or 35% of r²SCAN+rVV10's value. RPBE, without dispersion, has the same sign as r²SCAN+rVV10.", "zero_point_term_to_add_eV": {"r²SCAN+rVV10": 0.01}}], "rate_constants": {"about": "log₁₀ of rates in s⁻¹ over one saddle at one site, by harmonic transition-state theory. Each takes its method's energies, and r²SCAN+rVV10's quantum vibrations of the atoms that the zero-point terms cover, with those under 50 cm⁻¹ raised to that. The spread is that of the methods with dispersion. It isn't the whole error, since tunnelling, other paths, anharmonic motion and the other atoms' entropy are left out. None is given where a barrier is too low for the theory, or from a molecule that the method binds by under 3kT. They haven't been checked against measurements, and aren't rates of growth or etching.", "tables": [{"of": "From the gas over the saddle. It's for a free site and an ideal gas at 1 Torr, and holds while adsorbed molecules mostly desorb again. None is given where they would mostly fill the site.", "rates": [{"celsius": 25, "log10_per_second": {"r²SCAN+rVV10": null, "CCSD(T) on a cluster": -2.0, "HSE06-D3(BJ)": 3.6, "rev-vdW-DF2": null, "RPBE": null, "ωB97M-V": 3.1}}, {"celsius": 250, "log10_per_second": {"r²SCAN+rVV10": null, "CCSD(T) on a cluster": 0.6, "HSE06-D3(BJ)": 3.7, "rev-vdW-DF2": null, "RPBE": null, "ωB97M-V": 3.5}}, {"celsius": 600, "log10_per_second": {"r²SCAN+rVV10": null, "CCSD(T) on a cluster": 2.0, "HSE06-D3(BJ)": 3.9, "rev-vdW-DF2": null, "RPBE": null, "ωB97M-V": 3.7}}]}, {"of": "From the path's start over the saddle. The molecule can desorb instead, so this doesn't rank gases by how readily they react.", "rates": [{"celsius": 25, "log10_per_second": {"r²SCAN+rVV10": 11.3, "CCSD(T) on a cluster": null, "HSE06-D3(BJ)": 10.0, "rev-vdW-DF2": null, "RPBE": null, "ωB97M-V": 9.5}}, {"celsius": 250, "log10_per_second": {"r²SCAN+rVV10": 11.7, "CCSD(T) on a cluster": null, "HSE06-D3(BJ)": null, "rev-vdW-DF2": null, "RPBE": null, "ωB97M-V": null}}, {"celsius": 600, "log10_per_second": {"r²SCAN+rVV10": 11.9, "CCSD(T) on a cluster": null, "HSE06-D3(BJ)": null, "rev-vdW-DF2": null, "RPBE": null, "ωB97M-V": null}}]}, {"of": "Backwards from the path's end over the saddle.", "rates": [{"celsius": 25, "log10_per_second": {"r²SCAN+rVV10": 0.5, "CCSD(T) on a cluster": -5.9, "HSE06-D3(BJ)": -0.9, "rev-vdW-DF2": 2.7, "RPBE": -0.1, "ωB97M-V": -2.4}, "spread_in_decades": 8.6}, {"celsius": 250, "log10_per_second": {"r²SCAN+rVV10": 5.5, "CCSD(T) on a cluster": 1.9, "HSE06-D3(BJ)": 4.7, "rev-vdW-DF2": 6.8, "RPBE": 5.2, "ωB97M-V": 3.9}, "spread_in_decades": 4.9}, {"celsius": 600, "log10_per_second": {"r²SCAN+rVV10": 8.2, "CCSD(T) on a cluster": 6.0, "HSE06-D3(BJ)": 7.7, "rev-vdW-DF2": 8.9, "RPBE": 8.0, "ωB97M-V": 7.2}, "spread_in_decades": 2.9}]}]}, "notes": ["A separate search over sites and conformers found no product of this equation alone that lies more than 0.05 eV below this path's."], "states": {"about": "All of these are r²SCAN+rVV10's, unless a key names another method. An atom's number is its place in the cell, and a bonded neighbour is any atom within about 1.3 times the sum of the covalent radii, which at a saddle can be a mere contact. Energies count from the surface before the step, with any arriving gas far away. An imaginary wavenumber is from DFT's curvature along a direction that the optimiser's model gave, so its size is a lower limit. Atoms' moments are Hirshfeld's. A slab's gap and edges are those of the whole thin slab at its k-points, surface states and underside included, so they aren't the material's own. The dipole is the whole cell's, and is positive where its positive end is on top.", "in_order": [{"state": "the surface before the step", "is": "a minimum", "lengths_Å": {"Si81–O57": 1.62}, "bonded_neighbours_Å": {"O57": "Si53 1.61, Si81 1.62", "Si81": "F101 1.57, O85 1.61, O78 1.61, O57 1.62"}, "bader_charges_e": {"O57": -1.68, "Si81": 3.37}, "gap_eV": {"r²SCAN+rVV10": 7.07, "HSE06-D3(BJ)": 8.23}, "band_edges_from_the_vacuum_eV": {"r²SCAN+rVV10": {"highest_filled": -9.39, "lowest_empty": -2.32}, "HSE06-D3(BJ)": {"highest_filled": -10.29, "lowest_empty": -2.06}}, "dipole_e_Å": -1.07, "angles_deg": {"Si81–O57–Si53": 140}}, {"state": "the arriving gas", "is": "an atom of F", "bonded_neighbours_Å": {"F105": "none"}, "bader_charges_e": {"F105": 0.0}, "moments_muB": {"molecule": 1.0, "F105": 1.0}}, {"state": "the path's start", "is": "a minimum", "energy_eV": -0.39, "lengths_Å": {"Si81–F105": 2.68, "Si81–O57": 1.61}, "bonded_neighbours_Å": {"O57": "Si53 1.61, Si81 1.61", "Si81": "F101 1.56, O78 1.60, O57 1.61, O85 1.63", "F105": "none"}, "bader_charges_e": {"O57": -1.67, "Si81": 3.37, "F105": -0.21}, "moments_muB": {"cell": 1.0, "F105": 0.77, "O85": 0.21}, "gap_eV": {"r²SCAN+rVV10": 2.1, "HSE06-D3(BJ)": 3.68}, "dipole_e_Å": -1.19}, {"state": "the saddle", "is": "a saddle", "energy_eV": -0.33, "lengths_Å": {"Si81–F105": 2.15, "Si81–O57": 1.64}, "angles_deg": {"O57–Si81–F105": 162}, "imaginary_wavenumber_per_cm": 137, "bonded_neighbours_Å": {"O57": "Si53 1.61, Si81 1.64", "Si81": "F101 1.56, F105 2.15, O78 1.61, O57 1.64, O85 1.66", "F105": "Si81 2.15"}, "bader_charges_e": {"O57": -1.67, "Si81": 3.38, "F105": -0.34}, "moments_muB": {"cell": 1.0, "F105": 0.61, "O85": 0.34}, "gap_eV": {"r²SCAN+rVV10": 1.82, "HSE06-D3(BJ)": 3.33}, "dipole_e_Å": -1.18}, {"state": "the path's end", "is": "a minimum", "energy_eV": -1.02, "lengths_Å": {"Si81–F105": 1.57, "Si81–O57": 2.91}, "bonded_neighbours_Å": {"O57": "Si53 1.65", "Si81": "F101 1.56, F105 1.57, O78 1.60, O85 1.61", "F105": "Si81 1.57"}, "bader_charges_e": {"O57": -0.9, "Si81": 3.38, "F105": -0.86}, "moments_muB": {"cell": 1.0, "O57": 0.84}, "gap_eV": {"r²SCAN+rVV10": 1.88, "HSE06-D3(BJ)": 3.56}, "dipole_e_Å": -1.1}]}, "structures": {"about": "Positions in Å of the reacting groups and the atoms that hold them, with the vacuum along +z. The minima and saddles are r²SCAN+rVV10's. The slab is periodic in its plane, so two bonded atoms may be printed a cell apart.", "the path's start": "Si53 6.40 9.89 11.33; O57 5.37 11.06 11.75; O78 3.88 13.10 12.37; Si81 5.17 12.25 12.82; O85 6.53 13.16 12.82; F101 4.98 11.66 14.25; F105 5.67 14.55 14.12", "the saddle": "Si53 6.40 9.91 11.33; O57 5.37 11.06 11.78; O78 3.91 13.07 12.36; Si81 5.19 12.26 12.88; O85 6.68 12.99 12.79; F101 4.97 11.53 14.25; F105 5.53 14.03 14.04", "the path's end": "Si53 6.38 9.87 11.32; O57 5.17 10.93 11.69; O78 3.81 13.34 12.41; Si81 4.99 13.21 13.49; O85 6.44 13.13 12.79; F101 4.78 11.98 14.42; F105 4.96 14.51 14.38"}, "run_times": ["search for the step's paths with the learned potential PET-MAD and D3(BJ) (105 atoms): 1,326 s on 16 vCPUs (Intel Xeon).", "starts for a second search with the learned potential PET-MAD and D3(BJ) (105 atoms): 276 s on 8 vCPUs (AMD EPYC).", "searches for saddles and their ends with a learned potential, and not DFT (105 atoms): 64 s on one shared H100.", "single points on a second search's paths with the learned potential PET-MAD and D3(BJ) (105 atoms): 48 s on 4 vCPUs (AMD EPYC).", "r²SCAN+rVV10 relaxation, with the learned potential PET-MAD choosing the steps, 6 runs (104 to 105 atoms): 41 to 568 s each on 16 vCPUs (AMD EPYC).", "r²SCAN+rVV10 single point, with a search for lower electronic states, 11 runs (104 to 105 atoms): 35 to 296 s each on 16 vCPUs (AMD EPYC, Intel Xeon).", "r²SCAN+rVV10 relaxation of a molecule in the DFT code, with the learned potential PET-MAD choosing the steps (1 atoms): 19 s on 8 vCPUs (AMD EPYC).", "r²SCAN+rVV10 single point of a molecule in the DFT code, with a search for lower electronic states (1 atoms): 22 s on 8 vCPUs (AMD EPYC).", "r²SCAN+rVV10 search for saddles and their ends in the DFT code, with the learned potential PET-MAD choosing the steps (105 atoms): 6,511 s on 16 vCPUs (AMD EPYC).", "search for the lowest product with the learned potential PET-MAD and D3(BJ) (105 atoms): 272 s on 16 vCPUs (AMD EPYC).", "first guesses at the step's saddles with the learned potential PET-MAD and D3(BJ) (105 atoms): 249 s on 16 vCPUs (AMD EPYC).", "relaxations with a learned potential, and not DFT (105 atoms): 12 s on one shared H100.", "checks of the proposed structures with the learned potential PET-MAD and D3(BJ) (105 atoms): 15 s on 8 vCPUs (Intel Xeon).", "rev-vdW-DF2 single point, with a search for lower electronic states, 3 runs (104 to 105 atoms): 34 to 208 s each on 16 vCPUs (AMD EPYC, Intel Xeon).", "RPBE single point, with a search for lower electronic states, 3 runs (104 to 105 atoms): 18 to 165 s each on 16 vCPUs (AMD EPYC, Intel Xeon).", "HSE06-D3(BJ) single point, with a search for lower electronic states (105 atoms): 209 s on 16 vCPUs (AMD EPYC).", "ωB97M-V single point, with a search for lower electronic states (105 atoms): 1,821 s on 16 vCPUs (Intel Xeon Platinum 8488C).", "rev-vdW-DF2 single point of a molecule in the DFT code, with a search for lower electronic states (1 atoms): 17 s on 8 vCPUs (AMD EPYC).", "RPBE single point of a molecule in the DFT code, with a search for lower electronic states (1 atoms): 8 s on 8 vCPUs (AMD EPYC).", "HSE06-D3(BJ) single point of a molecule in the DFT code, with a search for lower electronic states (1 atoms): 10 s on 8 vCPUs (AMD EPYC).", "ωB97M-V single point of a molecule in the DFT code, with a search for lower electronic states (1 atoms): 30 s on 8 vCPUs (AMD EPYC).", "HSE06-D3(BJ) single point, with a search for lower electronic states, 2 runs (104 to 105 atoms): 15 to 19 s each on one H200.", "ωB97M-V single point, with a search for lower electronic states, 2 runs (104 to 105 atoms): 25 to 30 s each on one H200.", "r²SCAN+rVV10 force constants by finite differences in the DFT code (1 atoms): 24 s on 8 vCPUs (AMD EPYC).", "r²SCAN+rVV10 force constants by finite differences in the DFT code, 6 runs (104 to 105 atoms): 235 to 2,366 s each on 16 vCPUs (AMD EPYC, Intel Xeon).", "search for open lines to the bond with the learned potential PET-MAD and D3(BJ) (105 atoms): 857 s on 16 vCPUs (AMD EPYC).", "r²SCAN+rVV10 search for a direct attack in the DFT code, with the learned potential PET-MAD choosing the steps, 5 runs (105 atoms): 1,732 to 5,176 s each on 16 vCPUs (AMD EPYC, Intel Xeon).", "search for an intact product with the learned potential PET-MAD and D3(BJ) (105 atoms): 307 s on 16 vCPUs (Intel Xeon).", "rev-vdW-DF2 single points on 3 structures in the DFT code, with a search for lower electronic states (105 atoms): 228 s on 16 vCPUs (Intel Xeon).", "RPBE single points on 3 structures in the DFT code, with a search for lower electronic states (105 atoms): 344 s on 16 vCPUs (Intel Xeon).", "HSE06-D3(BJ) single points on 3 structures in the DFT code, with a search for lower electronic states (105 atoms): 858 s on 16 vCPUs (AMD EPYC).", "ωB97M-V single points on 3 structures in the DFT code, with a search for lower electronic states (105 atoms): 4,597 s on 16 vCPUs (Intel Xeon).", "single points of a molecule or a capped cluster in HSE06-D3(BJ), ωB97M-V, r²SCAN+rVV10, in a triple-zeta basis, in the DFT code, 5 runs (1 to 12 atoms): 3 to 53 s each on 8 vCPUs (AMD EPYC, Intel Xeon).", "CCSD(T) of a molecule or a capped cluster in a triple-zeta basis, with MP2 in a quadruple-zeta one, in the DFT code, 4 runs (11 to 12 atoms): 56 to 910 s each on 16 vCPUs (AMD EPYC, Intel Xeon).", "CCSD(T) of a molecule or a capped cluster in a triple-zeta basis, with MP2 in a quadruple-zeta one, in the DFT code (1 atoms): 5 s on 8 vCPUs (AMD EPYC)."]}